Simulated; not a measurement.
{"formula": "Ca2Cu(PO4)2", "space_group": "P-1", "property": "Bader charges", "method": {"name": "r²SCAN+U (U = 3 eV on Cu), with Bader's analysis of the density", "program": "our DFT code", "known_error": "In our tests on over 100 crystals, our DFT code's and VASP's mean charges of an element differed by 0.01 e in the median, and by about 0.3 e at most, in perchlorates, where our DFT code's match a calculation with all the electrons."}, "notes": ["Sites are numbered by element in the order of the structure's list, and are given only where an element's atoms differ by 0.05 e or more.", "A Bader charge is not an oxidation state: in a salt it's usually smaller, and in an alloy it also counts how the atoms share the space.", "Our own script averages the atoms' charges, and gives any maximum of the density on a bond between two like atoms of a non-metal or metalloid to those atoms.", "The remaining notes are on the crystal's structure and ground state.", "In our tests on ten oxides and oxychlorides of divalent Cu, the gap in r²SCAN with a U missed measured ones by 0.4 eV on average, and was from 1.0 too narrow to 0.4 too wide.", "r²SCAN+U can choose the wrong magnetic order, or give one to a crystal that really has none."], "caution": "The crystal's structure or ground state is in some doubt; see the notes after the results.", "structure": {"cell": {"a": 4.739, "b": 5.736, "c": 6.645, "alpha": 78.12, "beta": 87.47, "gamma": 72.16}, "sites": [["Ca", "2i", 0.3043, 0.3136, 0.3274], ["Cu", "1a", 0, 0, 0], ["P", "2i", 0.3767, 0.2829, 0.7956], ["O", "2i", 0.229, 0.5438, 0.6625], ["O", "2i", 0.2206, 0.2343, 1.0023], ["O", "2i", 0.3046, 0.7199, 0.157], ["O", "2i", 0.3717, 0.0866, 0.6717]], "relaxed_in": "r²SCAN+U (U = 3 eV on Cu)", "starting_structure": "a calculated one from the Open Quantum Materials Database"}, "values": {"mean_charges_e": {"Ca": 1.67, "Cu": 1.28, "P": 3.87, "O": -1.54}, "charges_of_unlike_sites_e": {"O1": -1.58, "O2": -1.5, "O3": -1.51, "O4": -1.58}, "mean_basin_volumes_Å3": {"Ca": 12.4, "Cu": 11.4, "P": 2.7, "O": 15.6}}, "ground_state": {"method": "r²SCAN+U", "program": "our DFT code", "energy_above_hull_meV_per_atom": 0, "magnetic_order": "ferromagnetic", "kind_of_order_is_decided_in_this_method": false}, "notes_on_the_results": {"notes": ["The remaining notes are on the crystal's structure and ground state.", "The magnetic order is undecided, since the lowest states are too close to rank with confidence."]}, "run_times": {"this_property": ["Our DFT code, r²SCAN+U single point with Bader charges (13 atoms, 288 k-points, spin-polarised): 37 s on 16 vCPUs (AMD EPYC)."]}}